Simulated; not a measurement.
{"formula": "Y4ScAg", "space_group": "P4/mmm", "property": "optical response and colour of a metal", "method": {"name": "r²SCAN", "program": "dft", "known_error": "In our tests on 21 metals, its reflectance near 633 nm missed the measured one by 4 percentage points in the median, but by 19 to 28 in copper, TiN and AuAl₂, and in an earlier test by 38 in VN."}, "notes": ["The spectrum is that of independent particles, without local fields or spin–orbit coupling. The free electrons' damping isn't calculated, but taken as 0.1 eV. The transitions between bands are smeared by 0.1 eV, and their lifetimes, which would smooth peaks and dips, are left out.", "A reflectance is a flat surface's at normal incidence, and the colour is that of its mirror reflection in daylight. They and ε are means over polarisations. The film is free-standing and has that mean ε, and the sunlight is AM1.5G. The sphere is far smaller than the wavelength, and a value for a range is a mean over photon energy.", "These are the figures of the magnetic order that is given, and can change much with that order. The plasma energy and colour can be far off if the moments are false.", "The lowest plasmon is taken as the first energy at which ε₁ rises through zero with an ε₂ under 2, or under 5 if that zero is sharp. The strongest peak of energy loss can lie far higher. Over 8 eV ε₁ often grazes zero, so the plasmon can be many eV wide, and another zero could have counted. Its energy hasn't been tested against measurement.", "The remaining notes are on the crystal's structure and ground state.", "r²SCAN can give a metal moments that are too large, or that the real one lacks, and can choose the wrong order."], "values": {"unscreened_plasma_energy_of_free_electrons_eV": 2.88, "least_unscreened_plasma_energy_over_polarisations_eV": 1.43, "polarisation_of_plasmon_and_onset": "across c", "lowest_plasmon_eV": 12.05, "interband_onset_eV": null, "reflectance_percent": {"450 nm": 49, "550 nm": 48, "633 nm": 49, "650 nm": 49}, "permittivity_at_633_nm": {"ε1": -0.36, "ε2": 15}, "interband_ε2": {"0.5 eV": 33, "0.75 eV": 28, "1 eV": 26, "1.25 eV": 24, "1.5 eV": 19, "2 eV": 15, "3 eV": 9.4, "5 eV": 5.0}, "plasmonic_quality_−ε1/ε2_at_633_nm": 0.02, "colour_CIELAB": {"L*": 75, "a*": 1, "b*": 0, "C*": 1}, "sunlight_absorbed_by_an_opaque_piece_percent": 47, "daylight_through_a_10_nm_film_percent": 32, "width_of_hyperbolic_range_eV": 0.0, "absorption_of_a_small_sphere_in_water_um2_per_um3": {"400 to 700 nm": 21, "700 to 1350 nm": 7.0}, "mean_interband_ε2_from_800_to_2500_nm": 26}, "structure": {"cell": {"a": 3.637, "c": 13.104}, "sites": [["Y", "2g", 0, 0, 0.3614], ["Y", "2h", 0.5, 0.5, 0.1737], ["Sc", "1a", 0, 0, 0], ["Ag", "1d", 0.5, 0.5, 0.5]], "relaxed_in": "r²SCAN", "starting_structure": "a calculated one from the Alexandria database"}, "ground_state": {"method": "r²SCAN", "program": "dft", "energy_above_hull_meV_per_atom": 55, "magnetic_order": "ferrimagnetic"}, "notes_on_the_results": {"notes": ["The free electrons' plasma energy is 2.88 eV (3.4 across c and 1.4 along c). The plasmon is given for light polarised across c, where the crystal conducts best. That polarisation's ε₁ first rises through zero at 5.90 eV, but with an ε₂ of 3.3 that is too damped to count as a plasmon. With such a loss a zero counts only if its width is under a fifth of its energy, and this one's width is 2.74 eV. The lowest zero that is sharp, or has little loss, is the plasmon at 12.05 eV.", "Up to 8 eV, the mean ε₂ of the transitions between bands has a local peak of 4.2 at 7.4 eV. For light polarised across c, the ε₂ of the transitions between bands is already over 1 at 0.3 eV, the lowest energy that is looked at, so no onset is given. A clear window, in which it stays under 1 just above the plasmon, is looked for only where the plasmon lies under 5 eV.", "At 633 nm, depending on the polarisation, it reflects 48% across c and 51% along c, a contrast of 3 points.", "The absorption of a small sphere of it in water has no strong, clear peak between 0.5 and 5 eV, but rises to 84 μm² per μm³ by 5 eV. The sphere's plasmon needs ε₁ near −3.5 and a small ε₂.", "From 0.3 eV, the lowest energy that is looked at, to 1.51 eV, ε₁ is negative for one polarisation and positive for another, and that is the widest of several such stretches. But to count as hyperbolic it has to be larger in size than ε₂ in both, and no such range is 0.05 eV wide. Within that stretch it comes nearest at 0.49 eV, where ε is −39 + 39i across c and 23 + 41i along c."]}, "run_times": {"this_property": ["r²SCAN single point with independent-particle optics (6 atoms, 512 k-points, 128-point k-mesh for the optics, 113 bands, k·p interpolation between the k-points, spin-polarised): 96 s on 4 vCPUs (AMD EPYC)."]}}